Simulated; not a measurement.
{"formula": "BiMn2O5", "space_group": "Pbam", "property": "the elastic constants, and the bulk, shear and Young's moduli", "method": {"name": "small strains, starting from the crystal as relaxed in vdW-DF2", "program": "VASP 6.6.1", "run_in": "vdW-DF2", "as_run": ["VASP strained the relaxed crystal, in vdW-DF2."], "by_quantity": ["bulk modulus: vdW-DF2, Hill's mean"], "in_general": "The cell is strained slightly along each independent direction, its atoms are relaxed, and the elastic constants are read from the stresses, in the ground state's own method and magnetic order. The moduli are Hill's means for a dense polycrystal at 0 K. They say how a perfect crystal gives at first, and nothing of when it yields or breaks. Our DFT code, VASP or ABINIT gives the forces and stresses, and our own scripts fit the constants to them. Outside our DFT code they also relax the atoms, and they correct VASP's stress for its cutoff."}, "notes": ["VASP strained the relaxed crystal, in vdW-DF2."], "structure": {"cell": {"a": 7.747, "b": 8.753, "c": 5.878}, "sites": [["Bi", "4g", 0.1575, 0.3329, 0], ["Mn", "4e", 0, 0, 0.2614], ["Mn", "4h", 0.0992, 0.6469, 0.5], ["O", "4f", 0, 0.5, 0.2868], ["O", "4g", 0.1527, 0.0544, 0], ["O", "4h", 0.1469, 0.0714, 0.5], ["O", "8i", 0.1094, 0.7978, 0.2558]], "relaxed_in": "vdW-DF2", "starting_structure": "a measured one from the Crystallography Open Database"}, "values": {"bulk_modulus_in_GPa": 125, "shear_modulus_in_GPa": 64, "Young's_modulus_in_GPa": 164}, "notes_on_the_results": {"notes": ["Elastic constants in GPa (atoms relaxed under strains of about 1%, x along a and y in the plane of a and b): C₁₁ = 147, C₁₂ = 94.5, C₁₃ = 71.7, C₂₂ = 260, C₂₃ = 98.5, C₃₃ = 242, C₄₄ = 68.4, C₅₅ = 68.6, C₆₆ = 62.3.", "A polycrystal, by Hill's mean: bulk modulus 125 GPa, shear modulus 64.2 GPa, Young's modulus 164 GPa, Poisson's ratio 0.28."]}, "run_times": {"this_calculation": ["The learned potential PET-OMat, finite-difference Hessian to precondition DFT's relaxation, 7 runs (64 atoms): 23 to 33 s each on 4 vCPUs (AMD EPYC), summing to 3.5 min.", "VASP, vdW-DF2 relaxation in a fixed cell for the elastic constants, 7 runs (64 atoms, 72 k-points, spin-polarised): from 1.8 h (3 steps) to 7.9 h (9 steps) on 32 vCPUs, summing to 39 h.", "Together these used 1246 vCPU-hours."]}}